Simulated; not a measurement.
{"film": "amorphous InGaZnO₄ of low density (4.75 g/cm³)", "defect": "one added H", "series": "Added H atoms in amorphous InGaZnO₄ of low density (4.75 g/cm³), from site to site", "method": "Plane-wave PAW DFT in our DFT code, at the one k-point (¼, ¼, ¼) and at the film's own fixed lattice. r²SCAN found the structures, with the middle of a smooth cutoff at 330 eV in the searches and then at 540 eV. HSE06, DD-PBE0 and HISS are single points at those structures, at 510 eV. DD-PBE0 has 1/ε∞ = 0.337 of exact exchange, by the film's calculated ε∞, and HISS is a double range-separated hybrid. An even number of electrons was relaxed without spin, and then tested for a lower magnetic state in r²SCAN, but in the hybrids only at saddles with a narrow gap. \"HSE06, relaxed\" is no single point, but has each structure converged again in HSE06. At each charge DFT relaxed starting structures about the site, and for a full shell that stayed there a learned potential proposed more. The lowest form at the site was taken, which needn't be the lowest in the cell. Where hops were searched, it then settled, step by step, into any lower minimum that it reaches with its electrons kept, either over less than 0.2 eV or, if that minimum is no hop away, by a way no higher than its lowest hop. Values are for the settled form unless they say otherwise. H was searched throughout one sphere, of radius 3.5 Å about an O, so its forms lie at different places. At +1 it's a hydroxyl. At −1 it was searched as H⁻ on metal, and separately as a hydroxyl beside two electrons that metals trap within 4.2 Å of the H, and a level takes the lower of those in each method unless it says otherwise. That second search mostly began by drawing two metals together as the O between them made way. It had no learned potential, hops or settling, so how fast its form arises is unknown, and charge 0 wasn't started from it. A hop moves an O or H by over 1.5 Å to another site, or changes what an H is bonded to. It keeps any trapped electrons at every minimum and saddle on its way, and in r²SCAN has a barrier back of at least 0.15 eV. Its barrier is r²SCAN's highest saddle over the start, with no zero-point energy or correction for images. Where it has several, those within 0.1 eV of that one were tested too, and some lower ones, as where its prefactor is large. Its rate adds the waiting time over any of them that lengthens the wait by a quarter or more in some method. An untested one may still be the slowest. A rate is along that one way, and counts no time in any minimum but the start. A hop's end may fall further. A single hop may be undone, so these aren't the activation energies of diffusion. Climbing-image nudged elastic bands (NEBs) ran towards the likeliest neighbouring minima. A saddle was sought at each hump, and any that converged was relaxed down both sides, until saddles, or NEBs with no hump, joined the two ends, or a few rounds had run. The lowest hops found are given, with each sort of end in turn. Rates are from harmonic transition-state theory with quantum modes and no thermal expansion, times Skodje and Truhlar's tunnelling factor for a parabolic barrier. A prefactor is one saddle's rate divided by exp(−barrier/kT), so it includes the zero-point energy, which the barrier leaves out. Every method's rate has r²SCAN's prefactor, in which any other mode within 15 cm⁻¹ of zero counts as 15. The modes are the whole cell's, at the lower cutoff. Structures and charges are r²SCAN's. In, Ga and Zn count as bonded to O within 2.65, 2.35 and 2.5 Å, and to H within 2.45, 2.2 and 2.25. A bond to O is broken or made if it passes that by 0.15 Å on both sides. Coordinates are in Å from the O, the vacant site, the H or the middle of two H.", "film's_making": "The film is modelled by 8 cubic, periodic and stoichiometric cells of 168 atoms, with no surface and no hydrogen of their own. A learned potential cooled each from a melt, at 10 K/ps from 1,900 to 700 K, in a swollen box that it then released, which left it less dense, with wider voids. r²SCAN relaxed the cells to zero pressure, though a cube keeps a shear stress of about 1 GPa, and aged them: it put a vacancy (neutral, and +2) or a proton at each O, or a hydride beside each metal atom, relaxed, undid that and relaxed again, and kept any form that was over 0.04 eV lower with no O–O or metal–metal bond. A wider search can still find lower ones. A sputtered or ALD film isn't made so, and its structure may differ.", "known_errors": "At 34 sites r²SCAN's search was repeated with twice the effort and another seed. Of their 50 lowest barriers, 37 stayed within 0.05 eV. The rest moved by a median of 24%, and three several-fold, mostly as the defect began in another form. At the full cutoff and with opposite finite differences, 12 hops' r²SCAN prefactors moved by 0.08 of a decade (root mean square; 20%), but the harmonic approximation itself wasn't tested. Converged again in cells eight times as large, in r²SCAN at the lower cutoff, 61 barriers moved by 0.10 eV (root mean square; 12% of their mean), and most where the defect rearranges the film widely. Nine more had saddles whose filled level lay over r²SCAN's conduction edge or within 0.3 eV of it, and at least four of those ionised. Even with their electrons kept at the defect, the nine fell by 25% on average (17% in HSE06 at those structures), and two by over 75%. At the same structures, 31 r²SCAN barriers differed in VASP by 0.05 eV (root mean square; 6%). Against the RPA at the same structures, 36 barriers of defects with H were on average 12% lower in r²SCAN, and 7 to 8% in HSE06 and DD-PBE0, while HISS's scattered by 12%. For 24 of bare vacancies, the root mean square difference was 5% in HSE06 and DD-PBE0, 10% in r²SCAN and 14% in HISS. ", "lab_check": "We found no measurement of single hops in a film, or of H⁻'s, so only H⁺'s long-range diffusion was tested. For H⁺ in crystalline In₂O₃, HSE06's diffusivity at 450 °C was 6 times the measured one, within our bar of 30 times, but its activation energy was 44% (0.21 eV) too high, which misses our bar of 25%. In amorphous InGaZnO₄, HSE06's diffusivity (a geometric mean of eight cells) was off from four measured ones by a factor of 12 (from the logarithms' root mean square), within the bar of 30, being about 12 times too low at 100 °C and 19 times too high at 400. Its activation energy was 54% (0.44 eV) over the slope through those four, which misses the bar of 25%, and the other methods' were 46 to 68% over. The search was widened after the first comparison, in which HSE06 had a factor of 14 and 61%. The four are from one study, by way of a later paper's figure, of films rich in H whose ratio we took to be 1:1:1, and don't lie on one line: deuterium's slope up to 200 °C is 0.89 eV, and H's from 300 °C is 1.29. In crystalline ZnO, where we set no bar as measured slopes disagree, HSE06's diffusivity at 300 °C was about 85 times two measured ones, which traps may lower. Models of films' anneals and transistors' drift that were built on like calculations have missed their tests against measurements.", "cell": {"atoms": "In24 Ga24 Zn24 O96", "side_Å": 13.65, "film's_density_g/cm³": 4.75}, "site": "cell 3, site 135, an O that was chosen at random, apart from its cell's others", "charges": [{"charge": "+1", "start": {"hydrogen_is": "a hydroxyl", "hydrogen": [{"nearest_O_Å": 0.963, "next_O_Å": 3.31, "between_those_O_Å": 3.21, "nearest_O's_metals": "Zn at 1.96 Å (4 O), Zn at 2.02 Å (4 O), In at 2.52 Å (5 O)", "Bader_charge_e": 0.59}]}, "search": "14 relaxations at neighbouring places, 37 NEBs and 39 saddles", "hops": [{"hop": "the proton moves to another O", "saddles_on_the_way": 2, "H_moves_Å": [3.7], "film's_change": {"furthest_move": "In by 0.85 Å", "move_over_0.5_Å": "1 In", "bonds_broken": "1 In–O"}, "saddle": {"its_unstable_mode_moves_most": "H", "hydrogen": [{"nearest_O_Å": 1.201, "next_O_Å": 1.29, "between_those_O_Å": 2.45, "nearest_O's_metals": "Zn at 1.94 Å (4 O), Zn at 1.95 Å (4 O), In at 2.28 Å (5 O)", "Bader_charge_e": 0.58}], "atoms_within_3.5_Å_of_the_moving_H_xyz": "H 0.00 0.00 0.00; O -0.73 0.70 0.65; O 0.39 -0.71 -1.02; Zn -1.80 -0.65 -0.27; In 0.89 2.28 0.40; Zn 0.89 0.82 -2.28; Zn -0.31 0.68 2.54; O 1.53 1.06 1.94; O -1.30 -2.30 0.62; O 0.39 2.54 -1.53; In 0.17 -2.93 -0.72; O -2.89 -0.42 -1.78; Ga 3.00 0.05 1.74", "imaginary_wavenumber_cm⁻¹": 1079}, "end": {"hydrogen_is": "a hydroxyl", "hydrogen": [{"nearest_O_Å": 0.984, "next_O_Å": 1.87, "between_those_O_Å": 2.79, "nearest_O's_metals": "Zn at 2.08 Å (4 O), Zn at 2.24 Å (4 O), In at 2.43 Å (5 O)", "Bader_charge_e": 0.59}]}, "end_over_the_start_eV": {"r²SCAN": 0.16, "HSE06": 0.07, "DD-PBE0": 0.13, "HISS": 0.14, "HSE06, relaxed": 0.07}, "barrier_eV": {"r²SCAN": 1.36, "HSE06": 1.45, "DD-PBE0": 1.5, "HISS": 1.57, "HSE06, relaxed": 1.45}, "barrier's_range_across_methods": {"eV": 0.22, "percent_of_their_mean": 15}, "zero-point_change_eV": -0.11, "rates": {"100 °C": {"prefactor_THz": 340.0, "log10_of_the_rate_per_second": {"r²SCAN": -3.8, "HSE06": -5.1, "DD-PBE0": -5.8, "HISS": -6.7, "HSE06, relaxed": -5.1}, "range_in_decades": 2.9, "H's_rate_over_D's": 5.6}, "250 °C": {"prefactor_THz": 80.0, "log10_of_the_rate_per_second": {"r²SCAN": 0.8, "HSE06": -0.1, "DD-PBE0": -0.6, "HISS": -1.2, "HSE06, relaxed": -0.1}, "range_in_decades": 2.1, "H's_rate_over_D's": 3.3}, "400 °C": {"prefactor_THz": 39.0, "log10_of_the_rate_per_second": {"r²SCAN": 3.4, "HSE06": 2.7, "DD-PBE0": 2.3, "HISS": 1.8, "HSE06, relaxed": 2.7}, "range_in_decades": 1.6, "H's_rate_over_D's": 2.5}}}, {"hop": "the proton moves to another O", "saddles_on_the_way": 1, "H_moves_Å": [2.74], "film's_change": {"furthest_move": "O by 0.47 Å"}, "saddle": {"its_unstable_mode_moves_most": "H", "hydrogen": [{"nearest_O_Å": 1.193, "next_O_Å": 1.31, "between_those_O_Å": 2.44, "nearest_O's_metals": "Ga at 1.88 Å (4 O), In at 2.16 Å (4 O), In at 2.57 Å (6 O)", "Bader_charge_e": 0.62}], "atoms_within_3.5_Å_of_the_moving_H_xyz": "H 0.00 0.00 0.00; O 0.77 0.83 0.38; O -0.35 -1.22 -0.32; In 1.71 -1.00 -1.17; Zn 0.29 -1.94 1.33; Ga 1.08 0.80 2.23; O 2.16 -1.90 0.60; O 1.07 0.02 -2.83; O 0.54 -0.79 2.92; In 1.86 2.67 0.07; Zn -0.61 -2.81 -1.55", "imaginary_wavenumber_cm⁻¹": 1129}, "end": {"hydrogen_is": "a hydroxyl", "hydrogen": [{"nearest_O_Å": 0.968, "next_O_Å": 2.83, "between_those_O_Å": 2.87, "nearest_O's_metals": "Ga at 1.95 Å (4 O), In at 2.27 Å (4 O), In at 2.29 Å (5 O)", "Bader_charge_e": 0.61}]}, "end_over_the_start_eV": {"r²SCAN": 1.06, "HSE06": 1.18, "DD-PBE0": 1.26, "HISS": 1.32, "HSE06, relaxed": 1.18}, "barrier_eV": {"r²SCAN": 1.57, "HSE06": 1.7, "DD-PBE0": 1.77, "HISS": 1.84, "HSE06, relaxed": 1.69}, "barrier's_range_across_methods": {"eV": 0.27, "percent_of_their_mean": 16}, "zero-point_change_eV": -0.15, "rates": {"100 °C": {"prefactor_THz": 5000.0, "log10_of_the_rate_per_second": {"r²SCAN": -5.5, "HSE06": -7.2, "DD-PBE0": -8.2, "HISS": -9.2, "HSE06, relaxed": -7.1}, "range_in_decades": 3.7, "H's_rate_over_D's": 6.4}, "250 °C": {"prefactor_THz": 970.0, "log10_of_the_rate_per_second": {"r²SCAN": -0.1, "HSE06": -1.4, "DD-PBE0": -2.1, "HISS": -2.8, "HSE06, relaxed": -1.3}, "range_in_decades": 2.6, "H's_rate_over_D's": 3.5}, "400 °C": {"prefactor_THz": 440.0, "log10_of_the_rate_per_second": {"r²SCAN": 2.9, "HSE06": 1.9, "DD-PBE0": 1.4, "HISS": 0.9, "HSE06, relaxed": 2.0}, "range_in_decades": 2.1, "H's_rate_over_D's": 2.7}}}, {"hop": "the proton moves to another O", "saddles_on_the_way": 1, "H_moves_Å": [3.15], "film's_change": {"furthest_move": "In by 0.45 Å"}, "saddle": {"its_unstable_mode_moves_most": "H", "hydrogen": [{"nearest_O_Å": 1.186, "next_O_Å": 1.35, "between_those_O_Å": 2.45, "nearest_O's_metals": "Zn at 2.05 Å (4 O), In at 2.12 Å (5 O), In at 2.17 Å (5 O)", "Bader_charge_e": 0.61}], "atoms_within_3.5_Å_of_the_moving_H_xyz": "H 0.00 0.00 0.00; O 0.80 0.41 -0.77; O -0.28 -0.71 1.11; In 1.83 0.21 1.08; Zn -0.61 -2.41 0.21; Zn 1.56 -1.22 -1.75; O 1.17 1.78 2.25; O 1.11 -2.87 -0.78; In 1.48 2.28 -1.66; Zn 0.22 -1.23 2.96; O -2.02 -2.41 -1.19; O 2.11 -1.34 2.35", "imaginary_wavenumber_cm⁻¹": 1235}, "end": {"hydrogen_is": "a hydroxyl", "hydrogen": [{"nearest_O_Å": 0.97, "next_O_Å": 2.74, "between_those_O_Å": 3.07, "nearest_O's_metals": "Zn at 2.13 Å (4 O), In at 2.17 Å (5 O), In at 2.32 Å (6 O)", "Bader_charge_e": 0.6}]}, "end_over_the_start_eV": {"r²SCAN": 0.87, "HSE06": 1.0, "DD-PBE0": 1.08, "HISS": 1.15, "HSE06, relaxed": 1.0}, "barrier_eV": {"r²SCAN": 1.6, "HSE06": 1.68, "DD-PBE0": 1.75, "HISS": 1.85, "HSE06, relaxed": 1.68}, "barrier's_range_across_methods": {"eV": 0.25, "percent_of_their_mean": 14}, "zero-point_change_eV": -0.14, "rates": {"100 °C": {"prefactor_THz": 1600.0, "log10_of_the_rate_per_second": {"r²SCAN": -6.4, "HSE06": -7.5, "DD-PBE0": -8.5, "HISS": -9.7, "HSE06, relaxed": -7.5}, "range_in_decades": 3.3, "H's_rate_over_D's": 7.3}, "250 °C": {"prefactor_THz": 270.0, "log10_of_the_rate_per_second": {"r²SCAN": -1.0, "HSE06": -1.8, "DD-PBE0": -2.5, "HISS": -3.4, "HSE06, relaxed": -1.7}, "range_in_decades": 2.4, "H's_rate_over_D's": 3.6}, "400 °C": {"prefactor_THz": 120.0, "log10_of_the_rate_per_second": {"r²SCAN": 2.1, "HSE06": 1.5, "DD-PBE0": 0.9, "HISS": 0.2, "HSE06, relaxed": 1.5}, "range_in_decades": 1.9, "H's_rate_over_D's": 2.7}}}]}, {"charge": "−1", "start": {"hydrogen_is": "H on metal", "hydrogen": [{"nearest_O_Å": 2.697, "its_metals": "In at 1.71 Å (3 O)", "Bader_charge_e": -0.31}]}, "search": "22 relaxations at neighbouring places, 18 NEBs and 20 saddles", "ionising": "It can give electrons to the conduction band, as it becomes a hydroxyl. In r²SCAN the lowest such way found has its top 1.85 eV over the start. That is only an upper bound, and has no rate, since the band lies well over its true edge at this k-point.", "hops": [{"hop": "from H on metal to a hydroxyl", "saddles_on_the_way": 1, "H_moves_Å": [1.53], "film's_change": {"furthest_move": "O by 0.28 Å"}, "saddle": {"its_unstable_mode_moves_most": "H", "hydrogen": [{"nearest_O_Å": 1.283, "next_O_Å": 3.22, "between_those_O_Å": 3.24, "nearest_O's_metals": "Ga at 1.90 Å (4 O), Ga at 1.97 Å (4 O), Zn at 2.18 Å (4 O)", "Bader_charge_e": 0.21}], "atoms_within_3.5_Å_of_the_moving_H_xyz": "H 0.00 0.00 0.00; O -0.71 0.71 -0.80; In 1.38 -1.11 1.18; Ga 0.54 1.74 -1.77; Zn -1.91 1.65 0.76; Ga -2.16 -0.23 -1.76; O 2.25 1.00 -2.07; O -2.88 -1.38 -0.58; O -0.69 3.00 1.40; O -2.76 0.36 1.94; O 3.07 -1.54 -0.06", "imaginary_wavenumber_cm⁻¹": 1253}, "end": {"hydrogen_is": "a hydroxyl", "hydrogen": [{"nearest_O_Å": 1.017, "next_O_Å": 3.05, "between_those_O_Å": 3.02, "nearest_O's_metals": "Ga at 1.93 Å (4 O), Ga at 2.01 Å (4 O), Zn at 2.31 Å (4 O)", "Bader_charge_e": 0.52}], "trapped_electrons": {"of_the_highest_filled_level": "In with 3 O has 33% (and gains 0.90 e)"}}, "end_over_the_start_eV": {"r²SCAN": 0.93, "HSE06": 1.02, "DD-PBE0": 1.19, "HISS": 1.32, "HSE06, relaxed": 1.01}, "barrier_eV": {"r²SCAN": 1.1, "HSE06": 1.21, "DD-PBE0": 1.38, "HISS": 1.52, "HSE06, relaxed": 1.21}, "barrier's_range_across_methods": {"eV": 0.42, "percent_of_their_mean": 33}, "zero-point_change_eV": -0.09, "rates": {"100 °C": {"prefactor_THz": 570.0, "log10_of_the_rate_per_second": {"r²SCAN": -0.2, "HSE06": -1.6, "DD-PBE0": -3.9, "HISS": -5.8, "HSE06, relaxed": -1.6}, "range_in_decades": 5.7, "H's_rate_over_D's": 2.4}, "250 °C": {"prefactor_THz": 240.0, "log10_of_the_rate_per_second": {"r²SCAN": 3.7, "HSE06": 2.7, "DD-PBE0": 1.1, "HISS": -0.3, "HSE06, relaxed": 2.7}, "range_in_decades": 4.0, "H's_rate_over_D's": 1.9}, "400 °C": {"prefactor_THz": 160.0, "log10_of_the_rate_per_second": {"r²SCAN": 5.9, "HSE06": 5.2, "DD-PBE0": 3.9, "HISS": 2.8, "HSE06, relaxed": 5.2}, "range_in_decades": 3.1, "H's_rate_over_D's": 1.7}}, "notes": ["At the end, in r²SCAN and HSE06, the highest filled level lies over the conduction edge or within 0.3 eV of it, so in a larger cell the band may take its electrons."]}, {"hop": "H moves among the metals", "saddles_on_the_way": 3, "H_moves_Å": [2.76], "film's_change": {"furthest_move": "In by 1.39 Å", "move_over_0.5_Å": "1 In, 2 Zn, 7 O and 1 Ga", "bonds_broken": "2 In–O, 2 Ga–O and 1 Zn–O", "bonds_made": "2 In–O, 1 Ga–O and 1 Zn–O"}, "saddle": {"its_unstable_mode_moves_most": "H", "hydrogen": [{"nearest_O_Å": 2.589, "its_metals": "Ga at 1.64 Å (4 O)", "Bader_charge_e": -0.46}], "atoms_within_3.5_Å_of_the_moving_H_xyz": "H 0.00 0.00 0.00; Ga -0.37 1.10 -1.16; O 1.35 0.88 -2.03; O -2.22 0.96 -1.01; In 1.44 -1.74 1.41; O 2.17 -1.78 -0.46; O 0.17 2.84 -0.73; O 2.63 1.34 0.56; In 2.92 -0.01 -1.17; O 1.64 -0.23 2.80; Ga 1.91 2.90 -0.14; Zn -3.02 1.65 0.61", "imaginary_wavenumber_cm⁻¹": 69}, "end": {"hydrogen_is": "H on metal", "hydrogen": [{"nearest_O_Å": 2.72, "its_metals": "Ga at 1.57 Å (3 O)", "Bader_charge_e": -0.41}]}, "end_over_the_start_eV": {"r²SCAN": 0.86, "HSE06": 0.97, "DD-PBE0": 0.95, "HISS": 0.9, "HSE06, relaxed": 0.96}, "barrier_eV": {"r²SCAN": 1.34, "HSE06": 1.46, "DD-PBE0": 1.51, "HISS": 1.51, "HSE06, relaxed": 1.45}, "barrier's_range_across_methods": {"eV": 0.17, "percent_of_their_mean": 12}, "zero-point_change_eV": -0.01, "other_saddles_that_slow_it": [{"over_r²SCAN's_highest_eV": {"r²SCAN": -0.01, "HSE06": -0.02, "DD-PBE0": -0.02, "HISS": -0.01}, "imaginary_wavenumber_cm⁻¹": 67, "zero-point_change_eV": 0.0, "prefactor_THz": {"100 °C": 12.0, "250 °C": 13.0, "400 °C": 13.0}}, {"over_r²SCAN's_highest_eV": {"r²SCAN": -0.08, "HSE06": -0.08, "DD-PBE0": -0.1, "HISS": -0.07}, "imaginary_wavenumber_cm⁻¹": 51, "zero-point_change_eV": 0.0, "prefactor_THz": {"100 °C": 8.2, "250 °C": 8.3, "400 °C": 8.3}}], "rates": {"100 °C": {"prefactor_THz": 45.0, "log10_of_the_rate_per_second": {"r²SCAN": -5.0, "HSE06": -6.7, "DD-PBE0": -7.2, "HISS": -7.4, "HSE06, relaxed": -6.6}, "range_in_decades": 2.4, "H's_rate_over_D's": 0.9}, "250 °C": {"prefactor_THz": 45.0, "log10_of_the_rate_per_second": {"r²SCAN": 0.1, "HSE06": -1.1, "DD-PBE0": -1.4, "HISS": -1.6, "HSE06, relaxed": -1.0}, "range_in_decades": 1.7, "H's_rate_over_D's": 1.0}, "400 °C": {"prefactor_THz": 45.0, "log10_of_the_rate_per_second": {"r²SCAN": 3.0, "HSE06": 2.0, "DD-PBE0": 1.7, "HISS": 1.6, "HSE06, relaxed": 2.1}, "range_in_decades": 1.3, "H's_rate_over_D's": 1.0}}, "notes": ["Its rates, and H's over D's (in r²SCAN), count the other saddles given too, while the barrier and the prefactor beside them are those of r²SCAN's highest alone. A height over it is from single points at both saddles, as the search left them, with spin tested only at a narrow gap. Relaxed HSE06 takes HSE06's."]}]}], "note_on_the_runs": "A run of rough relaxations has up to four, with the time of all and the steps of the longest.", "run_times": ["rough r²SCAN relaxations of a search, in our DFT code, 10 runs (169 atoms): 183 to 747 s each on 8 vCPUs (AMD EPYC, Intel Xeon).", "rough r²SCAN bands, with their saddles and descents, in our DFT code, 55 runs (169 atoms): 141 to 3,241 s each on 8 vCPUs (AMD EPYC, Intel Xeon).", "r²SCAN saddle search and single point, in our DFT code, 6 runs (169 atoms): 276 to 939 s each on 8 vCPUs (AMD EPYC, Intel Xeon).", "single points in HSE06, DD-PBE0, HISS, with the search for lower states, in our DFT code (169 atoms): 56 s on one H100.", "HSE06 saddle search and single point, in our DFT code, 4 runs (169 atoms): 36 to 45 s each on one H200.", "r²SCAN relaxation and single point, in our DFT code, 5 runs (169 atoms): 270 to 331 s each on 8 vCPUs (AMD EPYC).", "single points in HSE06, DD-PBE0, HISS, with the search for lower states, in our DFT code, 9 runs (169 atoms): 39 to 65 s each on one H200.", "HSE06 relaxation and single point, in our DFT code, 4 runs (169 atoms): 22 to 33 s each on one H200.", "the whole cell's rough r²SCAN force constants, by finite differences, in our DFT code, 7 runs (169 atoms): 177 to 255 s each on one H200.", "HSE06 relaxation and single point, in our DFT code (169 atoms): 30 s on one H100.", "HSE06 saddle search and single point, in our DFT code (169 atoms): 35 s on one H100.", "the whole cell's rough r²SCAN force constants, by finite differences, in our DFT code, 2 runs (169 atoms): 193 to 206 s each on one H100.", "single points in r²SCAN, HSE06, DD-PBE0, HISS, with the search for lower states, in our DFT code, 3 runs (169 atoms): 43 to 69 s each on one H100."]}